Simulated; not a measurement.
{"formula": "TbVO4", "space_group": "I4_1/amd", "property": "relaxed structure and ground state", "method": {"name": "optB86b-vdW", "program": "VASP 6.6.1", "in_general": "The crystal is relaxed with density functional theory in VASP, a plane-wave PAW code, using optB86b-vdW, a nonlocal van der Waals functional, with spin. DFT starts from a learned potential's guess (PET-MAD or PET-OMat) where that lies near the starting structure, and from the starting structure too where the guess goes far. A few collinear magnetic orders are tried wherever a moment survives, and the relaxation keeps the starting symmetry unless such an order lowers it. All this is at 0 K, for perfectly ordered crystals, without zero-point energy, spin–orbit coupling or a Hubbard U. VASP gives the energies, forces and stresses, and our own optimiser moves the atoms and the cell, with the stress corrected for the finite cutoff.", "caveats": ["Holding 4f in the core can leave false steps in formation energy against La and Lu, which keep it in the valence. We haven't measured them in optB86b-vdW. A frozen 4f shell overstates the lanthanides' contraction. In our r²SCAN tests against measured cells, insulators' volumes were typically 2% too large with Pr or Nd and 1 to 2% too small with Dy to Tm, against 0.5% too large with Y, La or Lu.", "Tb's filled 4f level can really lie above the anions' bands, and narrow the gap greatly. Tb₂O₃'s measured optical gap is 3.8 eV (quoted by Gillen et al., arXiv:1208.0503), while in our test HSE06 gave 5.1 with that shell frozen.", "Our PAW files hold the 4f electrons of Tb in the core, as those of a trivalent ion, so its 4f moments and levels are left out unless a method treats that shell by name."]}, "notes": ["Tb is calculated as trivalent, with its 4f electrons held in the core, so their moment and levels are left out."], "structure": {"origin_choice": 2, "cell": {"a": 7.166, "c": 6.299}, "sites": [["Tb", "4a", 0, 0.75, 0.125], ["V", "4b", 0, 0.25, 0.375], ["O", "16h", 0, 0.0659, 0.2011]], "relaxed_in": "optB86b-vdW", "starting_structure": "a measured one from the Crystallography Open Database", "before_relaxation": {"space_group": "I4_1/amd", "origin_choice": 2, "cell": {"a": 7.177, "c": 6.329}, "sites": [["Tb", "4a", 0, 0.75, 0.125], ["V", "4b", 0, 0.25, 0.375], ["O", "16h", 0, 0.065, 0.201]]}}, "values": {"volume_Å3_per_atom": 13.48, "density_g_per_cm3": 5.62, "formation_energy_eV_per_atom": -3.212, "band_gap_eV": 2.91, "least_direct_gap_eV": 2.91, "magnetic_order_without_4f_moments": "none"}, "measured": ["Measured at an unlisted temperature: a = 7.177 Å and c = 6.329 Å (Fuess and Kallel, Journal of Solid State Chemistry 5, 11, 1972; COD 1526059). The relaxed volume is 0.8% smaller. In the measured cell, the relaxed fractional coordinates put every atom within 0.01 Å of its measured place."], "notes_on_the_results": {"notes": ["Relaxed TbVO₄: space group I4_1/amd, 12 atoms in the primitive cell, 13.48 Å³ per atom, 5.62 g/cm³", "Neighbours: Tb has 8 O (4 at 2.31 and 4 at 2.44 Å) [distorted TbO₈ triangular dodecahedron]. V has 4 O at 1.71 Å [VO₄ tetrahedron, angles 101 to 114°]. O has 1 V at 1.71 Å and 2 Tb at 2.31 and 2.44 Å. The shortest Tb–V distance is 3.15 Å, Tb–Tb 3.91 Å and V–V 3.91 Å.", "Formation energy: −3.212 eV per atom, from hcp Tb (space group P6_3/mmc), bcc V (space group Im-3m) and O₂ molecules.", "Holding 4f in the core can leave false steps in formation energy against La and Lu, which keep it in the valence. We haven't measured them in optB86b-vdW. A frozen 4f shell overstates the lanthanides' contraction. In our r²SCAN tests against measured cells, insulators' volumes were typically 2% too large with Pr or Nd and 1 to 2% too small with Dy to Tm, against 0.5% too large with Y, La or Lu. Tb's filled 4f level can really lie above the anions' bands, and narrow the gap greatly. Tb₂O₃'s measured optical gap is 3.8 eV (quoted by Gillen et al., arXiv:1208.0503), while in our test HSE06 gave 5.1 with that shell frozen.", "Magnetism: no moments survive from a start with parallel spins. Tb's 4f moment is left out, since its 4f electrons are held in the core.", "Band gap (optB86b-vdW): 2.91 eV, direct, at Γ."]}, "run_times": {"this_calculation": ["VASP, optB86b-vdW single point, 2 runs (12 atoms): 52 s (3×3×3 k-mesh, spin-polarised, light settings) and 73 s (5×5×5 k-mesh) on 16 vCPUs (AMD EPYC).", "The learned potential PET-OMat, finite-difference Hessian to precondition DFT's relaxation (12 atoms): 12 s on 4 vCPUs (AMD EPYC).", "VASP, optB86b-vdW relaxation (12 atoms, 3×3×3 k-mesh, 3 steps): 74 s on 16 vCPUs (AMD EPYC).", "VASP, optB86b-vdW single point with band energies (12 atoms, 4×4×4 k-mesh, bands at 79 k-points): 2.7 min on 16 vCPUs (AMD EPYC).", "Together these used 98 vCPU-minutes."]}}